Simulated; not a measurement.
{"formula": "Er2Mo2C3", "space_group": "C2/m", "property": "surface energy and work function", "of": {"face": "(1 0 0)", "terminations": ["Er, with Mo at 0.50 Å beneath it as cut", "C, with Er at 1.19 Å beneath it as cut"]}, "method": {"name": "r²SCAN on a slab", "program": "our DFT code", "known_error": "In our r²SCAN tests, work functions were 0.2 eV too low on average and up to 0.7 (37 faces of 16 crystals), and five elements' mean surface energies within 21% of measurement; compounds' are untested."}, "notes": ["The surface stress is rough: in our test on one face of a metal, it went from 0.8 to 1.9 N/m with the mesh and the thickness.", "The cut breaks 21.3 Er–Mo (3.33 Å), 10.7 Er–C (2.51 Å), 5.3 Er–Er (3.63 Å) and 5.3 Mo–C (2.05 Å) bonds per nm², for the two new faces together.", "The slab's two sides differ, so its energy and stress are their means, and any pair of numbers is in the order of the terminations.", "The slab is bare and stoichiometric. A learned potential (PET-OMat) chose its cut and starting positions, from which r²SCAN relaxed it, with its middle held. A reconstruction may have been missed, and no other thickness was tried.", "The remaining notes are on the crystal's structure and ground state.", "Er is calculated as trivalent, with its 4f electrons held in the core, so their moment and levels are left out. Its PAW file is pslibrary's, regenerated with an added f projector that was set by agreement with VASP."], "caution": "The crystal's structure or ground state is in some doubt; see the notes after the results.", "structure": {"cell": {"a": 11.602, "b": 3.315, "c": 5.666, "beta": 111.92}, "sites": [["Er", "4i", 0.3894, 0, 0.1738], ["Mo", "4i", 0.1566, 0, 0.3265], ["C", "2a", 0, 0, 0], ["C", "4i", 0.2481, 0, 0.735]], "relaxed_in": "r²SCAN", "starting_structure": "a measured one from the Crystallography Open Database", "slab": {"atoms": 21, "thickness_A": 16.1, "surface_cell": {"a": 3.31, "b": 5.67, "gamma": 90.0}}}, "values": {"mean_surface_energy_J_per_m2": 2.51, "work_function_eV": [3.98, 5.11], "mean_tensile_surface_stress_averaged_over_directions_N_per_m": -0.1, "outer_atoms_move_out_from_slab_middle_A": [{"Er": -0.07}, {"C": -0.24}]}, "ground_state": {"method": "r²SCAN", "program": "our DFT code", "energy_above_hull_meV_per_atom": 0, "magnetic_order_without_4f_moments": "none"}, "notes_on_the_results": {"notes": ["Another cut of this face gives 2.46 J/m².", "The remaining notes are on the crystal's structure and ground state.", "Learned potentials relaxed some other structures of this formula and put them higher, and DFT didn't calculate them, so one may still be lower."]}, "run_times": {"this_property": ["The learned potential PET-OMat, first guess at the structure, which DFT may not use (7 atoms): 6 s on 4 vCPUs (Intel Xeon).", "The learned potential PET-OMat, screening and relaxations of candidate slabs, 3 runs (at most 112 atoms): from 31 s (1 face) to 4.5 min (15 faces) on 16 vCPUs (AMD EPYC), summing to 5.9 min.", "Our DFT code, r²SCAN relaxation in a fixed cell, 4 runs (cell with vacuum): from 31 s (21 atoms, 66 k-points, 6 steps) to 67 s (42 atoms, 44 k-points, 8 steps) on 16 vCPUs (AMD EPYC), summing to 3.2 min.", "Our DFT code, r²SCAN single point, 8 runs: from 21 s (7 atoms, 2,210 k-points) to 59 s (35 atoms, 81 k-points, cell with vacuum) on 16 vCPUs (AMD EPYC), summing to 4.6 min.", "Together these used 3.7 vCPU-hours.", "These runs were for 4 cuts of its faces together."]}}